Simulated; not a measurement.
{"formula": "AuSn2P", "space_group": "R3m", "property": "Mössbauer parameters", "of": {"nucleus": "119Sn"}, "method": {"name": "r²SCAN", "program": "dft", "known_error": "In our tests its isomer shifts missed 27 measured ones by 0.12 mm/s on average, and its splittings were typically a quarter off, and too large for tin(II)."}, "notes": ["The parameters are for atoms at rest. Velocities are for the γ ray of 23.87 keV. The splitting has the sign of eQVzz, for the excited level's tabulated quadrupole moment Q of −132 mb (Stone, IAEA, INDC(NDS)-0833, 2021). A site's number counts its element's sites in the structure's order.", "The isomer shift is against CaSnO₃ or SnO₂, from the density at the nucleus by a straight line that is fitted to the measured shifts of 27 sites. How well it ranks similar crystals hasn't been tested.", "Spin–orbit coupling is left out, which can move the gradients at and beside Au and Sn. In our tests it moved some heavy elements' by next to nothing, and Bi's in Bi₂Se₃ by over half."], "caution": "The crystal's structure or ground state is in some doubt; see the notes after the results.", "structure": {"cell": {"a": 3.794, "c": 21.604}, "sites": [["Au", "3a", 0, 0, 0], ["Sn", "3a", 0, 0, 0.2415], ["Sn", "3a", 0, 0, 0.4183], ["P", "3a", 0, 0, 0.8302]], "relaxed_in": "r²SCAN", "starting_structure": "a calculated one from the Alexandria database"}, "values": {"sites": {"Sn1": {"isomer_shift_mm_per_s": 2.6, "quadrupole_splitting_mm_per_s": 0.37, "Vzz_1e21_V_per_m2": -4.51, "asymmetry": 0, "Vzz_axis": "along c"}, "Sn2": {"isomer_shift_mm_per_s": 2.5, "quadrupole_splitting_mm_per_s": 0.16, "Vzz_1e21_V_per_m2": -1.98, "asymmetry": 0, "Vzz_axis": "along c"}}, "mean_isomer_shift_mm_per_s": 2.55}, "ground_state": {"method": "r²SCAN", "program": "dft", "energy_above_hull_meV_per_atom": 122, "magnetic_order": "none"}, "notes_on_the_results": {"notes": ["At Sn2, a coarser mesh of k-points changes the quadrupole splitting by 0.01 mm/s.", "By Löwdin's projections, Sn1's valence shell holds 1.66 s and 2.28 p electrons, of which the p orbital along the axis of Vzz holds 0.82 electrons, and the two across it 0.73 each on average; Sn2's valence shell holds 1.64 s and 2.28 p electrons, of which the p orbital along the axis of Vzz holds 0.79 electrons, and the two across it 0.75 each on average. These counts move charge from anions to cations, so they compare only between sites with like neighbours, and to about 0.03 electron. In our tests an imbalance of under 0.2 electron followed the gradient poorly. In a few test crystals an s electron was worth about +3.6 mm/s of shift, and a p electron −0.4.", "The remaining notes are on the crystal's structure and ground state.", "Another structure of this formula, one from Alexandria in space group R-3m, lies 85 meV per atom below the crystal."]}, "run_times": {"this_property": ["r²SCAN single point with electric field gradients, 2 runs (4 atoms): 21 s (5,324 k-points) and 25 s (13,500 k-points) on 16 vCPUs (Intel Xeon).", "r²SCAN single point (4 atoms, 2,916 k-points): 58 s on 4 vCPUs (Intel Xeon).", "Together these used 16 vCPU-minutes."]}}